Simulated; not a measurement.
{"formula": "SrIn2UBr8", "space_group": "P-1", "property": "orbital make-up of the electronic states", "method": {"name": "r²SCAN+U (U = 1 eV on uranium), with Löwdin's projections of the states", "program": "dft", "known_error": "We haven't tested it with a U on an f shell, and without a U another choice of orbitals often changes a share by 10 to 60% of itself, and typically moves a centre by 0.1 eV, or by 0.3 for an early metal's d and 0.7 for a metal's p."}, "notes": ["The DFT code projects the states on free atoms' orbitals, made orthogonal by Löwdin's method, and our own script averages over energy, so counts and shares are approximate.", "A shell's centre is the mean energy of the middle 80% of its filled states, over all its element's atoms, and its marks are the means around their 10% and 90% points. Its count includes its share of the bonds, so a formally empty shell has one too.", "Energies are from the valence-band top, and states are counted down to −12 eV, or −17 for In 5s, In 5p, U 6d and Br 4p. A shell may have gaps between its marks, so its centre is a mean and needn't be a level. Weight in a distant band can pull a mark far out, and the centre too.", "The U lowers the filled states of the shell that it acts on and raises the empty ones, so these figures depend on its size.", "In reality the 5f states of U are much changed by spin–orbit coupling and by correlation, which are left out, so their figures are only a rough guide.", "The shares of the highest filled and the lowest empty state are means over any states that are degenerate with them. Those within 0.3 eV can differ, since a flatter band nearby can outweigh that state.", "The rest of the states lies in shells that aren't named, such as most elements' outer s, or in no orbital, as between the atoms. Most metals' empty p shells aren't projected on, so their neighbours' counts and shares take in part of that weight.", "The empty d shell of Sr is projected on for the shares, and not for the counts.", "The d shells of Sr and U are wide enough to take in part of the neighbours' states, so their weight in the filled states can be too high.", "These states are calculated without spin–orbit coupling, which would split Br 4p and In 5p.", "The remaining notes are on the crystal's structure and ground state.", "The ground state's moments on uranium are the spins alone, without the orbital moments that spin–orbit coupling brings. The real moments on uranium, and their order, may be quite different, or they may vanish.", "In our tests on UO₂, CeO₂ and CeF₃, the gap in r²SCAN+U was about 1 to 3 eV too narrow (against the measured gaps in Chen and Kaltsoyannis, J. Phys. Chem. C 126, 11426, 2022; Lukens et al., Chemical Science, 2023; and Itoh et al., Journal of Luminescence, 2009).", "r²SCAN+U can choose the wrong magnetic order, or give one to a crystal that really has none."], "caution": "The crystal's structure or ground state is in some doubt; see the notes after the results.", "values": {"filled_shells": {"In 5s": {"electrons_per_atom": 1.9, "centre_eV": -2.12, "lower_mark_eV": -4.1, "upper_mark_eV": -0.1}, "In 5p": {"electrons_per_atom": 0.8, "centre_eV": null, "lower_mark_eV": null, "upper_mark_eV": -0.8}, "U 6d": {"electrons_per_atom": 2.2, "centre_eV": null, "lower_mark_eV": null, "upper_mark_eV": -2.4}, "U 5f": {"electrons_per_atom": 2.8, "centre_eV": -1.16, "lower_mark_eV": -2.4, "upper_mark_eV": -0.6}, "Br 4p": {"electrons_per_atom": 5.4, "centre_eV": -2.29, "lower_mark_eV": -3.5, "upper_mark_eV": -1.3}}, "shares_within_0.3_eV_of_the_valence_band_top_percent": {"Br 4p": 46, "In 5s": 43, "In 5p": 5, "U 5f": 2, "Sr 4d": 1, "U 6d": 1, "the rest": 1}, "shares_within_0.3_eV_of_the_conduction_band_bottom_percent": {"U 5f": 83, "Br 4p": 14, "the rest": 1}, "shares_of_the_highest_filled_state_percent": {"Br 4p": 48, "In 5s": 43, "In 5p": 4, "Sr 4d": 2, "U 5f": 1, "the rest": 1}, "shares_of_the_lowest_empty_state_percent": {"U 5f": 82, "Br 4p": 16, "the rest": 2}, "other_spins_edge_below_the_valence_band_top_eV": 0.01, "other_spins_edge_above_the_conduction_band_bottom_eV": 0.99, "top_and_bottom_have_opposite_spins": true}, "structure": {"cell": {"a": 7.344, "b": 7.836, "c": 8.956, "alpha": 74.84, "beta": 73.82, "gamma": 75.02}, "sites": [["Sr", "1a", 0, 0, 0], ["In", "2i", 0.4478, 0.3833, 0.2673], ["U", "1b", 0, 0, 0.5], ["Br", "2i", 0.1591, 0.6408, 0.5624], ["Br", "2i", 0.2241, 0.6189, 0.0211], ["Br", "2i", 0.2514, 0.0673, 0.6577], ["Br", "2i", 0.262, 0.0526, 0.1977]], "relaxed_in": "r²SCAN+U (U = 1 eV on uranium)", "starting_structure": "a calculated one from the Alexandria database"}, "ground_state": {"method": "r²SCAN+U", "program": "dft", "energy_above_hull_meV_per_atom": 69, "magnetic_order": "ferromagnetic", "kind_of_order_is_decided_in_this_method": false}, "notes_on_the_results": {"notes": ["Part of In 5p lies far down, among the s bands, which pull its lower mark down to −14.2 eV, and can pull its centre too, which comes out at −3.97 eV, so neither is given as a value.", "Part of U 6d lies far down, among the s bands, which pull its lower mark down to −14.6 eV, and can pull its centre too, which comes out at −4.64 eV, so neither is given as a value.", "The remaining notes are on the crystal's structure and ground state.", "The crystal's relaxation moved far from the starting structure.", "The crystal's relaxation began in space group P2/m with 12 atoms in the primitive cell, and didn't keep that symmetry.", "The magnetic order is undecided, since the lowest states are too close to rank with confidence.", "The electrons with a U may settle in several states, and this is the lowest that a search found in this cell. An order of f orbitals can distort a crystal far more here than it really does."]}, "run_times": {"this_property": ["r²SCAN+U single point with density of states, 2 runs (12 atoms, 48 k-points, 448-point k-mesh for the density of states, spin-polarised): 3.4 to 5.8 min each on 16 vCPUs (Intel Xeon).", "Of these, the runs added for the analysis of the shells (methods run: r²SCAN+U) used 94 vCPU-minutes.", "Of these, the runs added for the analysis of the band edges (methods run: r²SCAN+U) used 54 vCPU-minutes.", "A calculation may also rest on runs that weren't added for it."]}}